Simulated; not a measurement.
{"formula": "BaCa(BO3)F", "space_group": "Cm", "property": "refractive index and optical absorption", "method": {"name": "r²SCAN by independent particles, moved to HSE06's gap, without excitons, local fields, phonons or spin–orbit coupling", "program": "dft", "known_error": "In our tests on 54 crystals with direct gaps over 1.2 eV, it missed the refractive index measured below the gap by 3% on average, while Abbe numbers were about a quarter too high, and absorption near the edge was often only half the measured."}, "notes": ["The remaining notes are on the crystal's structure and ground state.", "The gap in r²SCAN is typically 20 to 30% too narrow, by our tests."], "values": {"refractive_index_at_long_wavelengths": 1.66, "electronic_permittivity": 2.75, "refractive_index_at_589_nm": 1.67, "refractive_index_at_589_nm_by_polarisation": {"at 13° from c": 1.66, "at 12° from a": 1.68, "along b": 1.68}, "birefringence_at_long_wavelengths": 0.026, "birefringence_at_589_nm": 0.027, "abbe_number": 63, "onset_of_direct_absorption_at_1_per_μm_eV": 6.58, "onset_above_band_gap_eV": 0.94, "onset_of_direct_absorption_at_10_per_μm_eV": 7.61, "direct_absorption_at_589_nm_per_μm": 0, "efficiency_of_an_ideal_solar_cell_0.5_μm_thick_by_direct_absorption_percent": 0.0}, "structure": {"cell": {"a": 8.765, "b": 15.895, "c": 4.416, "beta": 90.7}, "sites": [["Ba", "2a", 0, 0, 0], ["Ba", "4b", 0.0787, 0.3493, 0.9376], ["Ca", "2a", 0.3355, 0, 0.4915], ["Ca", "4b", 0.4087, 0.3056, 0.438], ["B", "2a", 0.7094, 0, 0.4642], ["B", "4b", 0.2192, 0.1629, 0.4529], ["O", "2a", 0.5911, 0, 0.6681], ["O", "4b", 0.1203, 0.0951, 0.4675], ["O", "4b", 0.1611, 0.244, 0.4469], ["O", "4b", 0.2696, 0.4252, 0.3634], ["O", "4b", 0.3756, 0.1508, 0.445], ["F", "2a", 0.3102, 0, 0.9904], ["F", "4b", 0.4001, 0.3069, 0.9365]], "relaxed_in": "r²SCAN", "starting_structure": "a calculated one from the Alexandria database"}, "ground_state": {"method": "r²SCAN", "program": "dft", "energy_above_hull_meV_per_atom": 7, "magnetic_order": "none"}, "notes_on_the_results": {"notes": ["Every transition is moved up by 1.10 eV, which makes the least direct gap 5.70 eV, as in HSE06. The band gap in HSE06 is 5.64 eV, and without phonons nothing is absorbed between the two.", "The transition across r²SCAN's least direct gap, at Γ, is forbidden or nearly so: its Kane energy 2|p|²/m is under 0.01 eV. The first transition at that point whose mean Kane energy is 1 eV or more lies 2.61 eV higher.", "Direct absorption that is under 1 per μm, but can still matter in a thick piece, begins at the least direct gap of 5.70 eV.", "Some polarisation reaches 1 per μm at 6.49 eV, and at 6.83 eV all of them do, a spread of 0.34 eV. The first polarisation lies along b and the last at 42° from a, 90° apart.", "Up to 13 eV, the mean ε₂, smoothed, has a peak of 3.9 at 10.2 eV.", "The onsets share the error of HSE06's gap. In our tests on crystals other than halides to which it gave 4 to 6 eV, HSE06 missed 14 measured band gaps by 0.4 eV on average, nearly always too narrow, and 28 edges of absorption by as much, either way."]}, "run_times": {"this_property": ["HSE06 single point with band energies (21 atoms, 20 k-points, bands at 3 k-points): 43 s on 16 vCPUs (AMD EPYC).", "r²SCAN single point with independent-particle optics, 2 runs (21 atoms, 60 k-points): 61 s (1 k-point for the optics, 71 empty bands) and 13 min (95 empty bands) on 4 vCPUs (AMD EPYC).", "Together these used 68 vCPU-minutes."]}}